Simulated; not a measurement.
{"formula": "HfZr2Al", "space_group": "P4/mmm", "property": "Bader charges", "method": {"name": "r²SCAN, with Bader's analysis of the density", "program": "our DFT code", "known_error": "In our tests on over 100 crystals, our DFT code's and VASP's mean charges of an element differed by 0.01 e in the median, and by about 0.3 e at most, in perchlorates, where our DFT code's match a calculation with all the electrons."}, "notes": ["A Bader charge is not an oxidation state: in a salt it's usually smaller, and in an alloy it also counts how the atoms share the space.", "Our own script averages the atoms' charges, and gives any maximum of the density on a bond between two like atoms of a non-metal or metalloid to those atoms.", "Electrons between the atoms, as in an electride, count as an atom's unless the density has a maximum there.", "The values leave out spin–orbit coupling."], "caution": "The crystal's structure or ground state is in some doubt; see the notes after the results.", "values": {"mean_charges_e": {"Hf": 0.05, "Zr": 0.44, "Al": -0.94}, "mean_basin_volumes_Å3": {"Hf": 22.5, "Zr": 20.0, "Al": 22.5}}, "structure": {"cell": {"a": 3.151, "c": 8.562}, "sites": [["Hf", "1a", 0, 0, 0], ["Zr", "2h", 0.5, 0.5, 0.2649], ["Al", "1b", 0, 0, 0.5]], "relaxed_in": "r²SCAN", "starting_structure": "a calculated one from the Alexandria database"}, "ground_state": {"method": "r²SCAN", "program": "our DFT code", "energy_above_hull_meV_per_atom": 96, "magnetic_order": "none"}, "notes_on_the_results": {"notes": ["The remaining notes are on the crystal's structure and ground state.", "Another structure of this formula, one from Alexandria in space group P4/mmm too but with its atoms arranged differently, lies 73 meV per atom below the crystal."]}, "run_times": {"this_property": ["Our DFT code, r²SCAN single point with Bader charges (4 atoms, 2,420 k-points): 24 s on 4 vCPUs (Intel Xeon)."]}}